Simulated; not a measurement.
{"formula": "AgAu", "space_group": "P4/mmm", "property": "optical response and colour of a metal", "method": {"name": "r²SCAN", "program": "dft", "known_error": "In our tests on 21 metals, its reflectance near 633 nm missed the measured one by 4 percentage points in the median, but by 19 to 28 in copper, TiN and AuAl₂, and in an earlier test by 38 in VN."}, "notes": ["The spectrum is that of independent particles, without local fields or spin–orbit coupling. The free electrons' damping isn't calculated, but taken as 0.1 eV. The transitions between bands are smeared by 0.1 eV, and their lifetimes, which would smooth peaks and dips, are left out.", "A reflectance is a flat surface's at normal incidence, and the colour is that of its mirror reflection in daylight. They and ε are means over polarisations. The film is free-standing and has that mean ε, and the sunlight is AM1.5G. The sphere is far smaller than the wavelength, and a value for a range is a mean over photon energy. The dip is the lowest clear local minimum from 390 to 750 nm, and its place is only rough.", "r²SCAN puts the filled d bands of Ag and Au too high, so any transitions from them begin too low, in a true metal by some tenths of an eV.", "The lowest plasmon is taken as the first energy at which ε₁ rises through zero with an ε₂ under 2, or under 5 if that zero is sharp."], "values": {"unscreened_plasma_energy_of_free_electrons_eV": 8.73, "least_unscreened_plasma_energy_over_polarisations_eV": 8.37, "polarisation_of_plasmon_and_onset": "none, as they are those of the mean ε", "lowest_plasmon_eV": null, "interband_onset_eV": null, "reflectance_percent": {"450 nm": 39, "550 nm": 89, "633 nm": 93, "650 nm": 93}, "permittivity_at_633_nm": {"ε1": -15, "ε2": 2.3}, "dip_in_reflectance": {"wavelength_nm": 460, "reflectance_percent": 38}, "interband_ε2": {"0.5 eV": 16, "0.75 eV": 8.5, "1 eV": 6.5, "1.25 eV": 7.3, "1.5 eV": 4.0, "2 eV": 1.2, "3 eV": 6.5, "5 eV": 4.6}, "plasmonic_quality_−ε1/ε2_at_633_nm": 6.6, "colour_CIELAB": {"L*": 94, "a*": -6, "b*": 38, "C*": 39}, "sunlight_absorbed_by_an_opaque_piece_percent": 16, "daylight_through_a_10_nm_film_percent": 63, "width_of_hyperbolic_range_eV": 0.0, "absorption_of_a_small_sphere_in_water_um2_per_um3": {"400 to 700 nm": 36, "700 to 1350 nm": 0.96}, "mean_interband_ε2_from_800_to_2500_nm": 7.7}, "measured": ["Measured on Au0.5Ag0.5 (alloy, Fm-3m): plasma energy 9.02 eV (film, Drude term of a Drude plus two-critical-point model)."], "structure": {"cell": {"a": 2.886, "c": 4.171}, "sites": [["Ag", "1a", 0, 0, 0], ["Au", "1d", 0.5, 0.5, 0.5]], "relaxed_in": "r²SCAN", "starting_structure": "a calculated one from the Alexandria database"}, "ground_state": {"method": "r²SCAN", "program": "dft", "energy_above_hull_meV_per_atom": 0, "magnetic_order": "none"}, "notes_on_the_results": {"notes": ["The DFT code found the electrons' ground state again for the spectrum, with its own PAW datasets, at the structure that an earlier build had relaxed. The spectrum's ε₁ includes, at each photon energy, the part from the empty bands above those that are summed, and from the atoms' cores where their datasets allow that.", "The free electrons' plasma energy is 8.73 eV (8.9 across c and 8.4 along c). The mean ε₁ first rises through zero at 6.13 eV, but with an ε₂ of 3.2 that is too damped to count as a plasmon. With such a loss a zero counts only if its width is under a fifth of its energy, and this one's width is more than that energy. The mean ε has no plasmon up to 24 eV.", "Up to 8 eV, the mean ε₂ of the transitions between bands has a local peak of 6.6 at 3.1 eV. It is already over 1 at 0.3 eV, the lowest energy that is looked at, so no onset is given.", "At 633 nm, depending on the polarisation, it reflects 95% across c and 89% along c, a contrast of 7 points by the unrounded values.", "Between 0.5 and 5 eV, a small sphere of it in water absorbs with its most prominent peak at 2.47 eV, where its cross-section for each volume is 104 μm² per μm³ and ε is −4.0 + 2.2i. The sphere's plasmon needs ε₁ near −3.5 and a small ε₂.", "From 5.95 eV to 6.19 eV, ε₁ is negative for one polarisation and positive for another. But to count as hyperbolic it has to be larger in size than ε₂ in both, and no such range is 0.05 eV wide. Within that stretch it comes nearest at 6.10 eV, where ε is −0.11 + 3.1i across c and 0.12 + 3.3i along c."]}, "run_times": {"this_property": ["r²SCAN single point with independent-particle optics (2 atoms, 1,694 k-points, 13 empty bands, k·p interpolation between 847 of the k-points): 74 s on 16 vCPUs (Intel Xeon)."]}}